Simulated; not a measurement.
{"series": "Loss of CO from Co(CO)2Z as a neutral molecule, in the gas", "what_changes": "the ligand Z, which stays", "about": "These values are gathered from the members' own records, and the series may have further members that aren't given here. A pair of members is compared in the methods that have both. The methods disagree on it if two put it in opposite orders, each by more than any stated margin, and it's otherwise too close to tell if one is within that margin. Signs are counted likewise. A percentage is null where the mean size is within the margin. Agreement between methods doesn't show that they're right.", "quantities": [{"quantity": "the reaction's enthalpy at 298 K, in kJ/mol", "methods_and_checks": ["Single points, in Gaussian bases, on PBE0-D3(BJ) structures, with shared vibrational and spin–orbit terms. CCSD(T) is in a triple-zeta basis, with MP2's correction to quadruple zeta. A member may never have been made. The check that follows covers only the members that are marked as within it. On 25 measured binding enthalpies of neutral ligands (mostly CO on transition metals, and amines and ethers on group 13), ωB97M-V is off by a mean of 13 kJ/mol (12%), and misses the marks that were set beforehand."], "members": [{"member": "CoCp(CO)2 (Z = Cp)", "note": "It's within the check. ωB97M-V is 40% from this reaction's measured enthalpy, which is 184 kJ/mol by the data of Luo, Bond Dissociation Energies, CRC Handbook of Chemistry and Physics (2010), Tables 2 to 4. Either may be at fault. CCSD(T) is unsure for CoCp(CO)2, whose T1 diagnostic is 0.043. CCSD(T) is unsure for CoCp(CO), whose T1 diagnostic is 0.040. Its own record has more doubts.", "ωB97M-V": 111.3, "PBE0-D3(BJ)": 135.3, "r²SCAN-D4": 191.5, "ωB97M(2)": 299.4, "CCSD(T)": 177.3}, {"member": "Co(MeCp)(CO)2 (Z = MeCp, methylcyclopentadienyl)", "note": "It's within the check. ωB97M-V's reaction energy is 66 kJ/mol below CCSD(T)'s 192 (both electronic), so the main value is unsure. CCSD(T) is unsure for Co(MeCp)(CO)2, whose T1 diagnostic is 0.042. Its own record has more doubts.", "ωB97M-V": 116.1, "PBE0-D3(BJ)": 139.4, "r²SCAN-D4": 195.8, "ωB97M(2)": 305.5, "CCSD(T)": 181.8}, {"member": "Co(acac)(CO)2 (Z = acac, acetylacetonato)", "note": "It's within the check. The methods disagree on the spin of Co(acac)(CO)2: the singlet is lower in r²SCAN-D4 and ωB97M(2). Every value is for the triplet. The DFT code warned of Co(acac)(CO) in CCSD(T) (other roots), so that method's value is less sure.", "ωB97M-V": 74.1, "PBE0-D3(BJ)": 91.0, "r²SCAN-D4": 118.0, "ωB97M(2)": 106.4, "CCSD(T)": 90.3}], "agreement": {"margin": 4.0, "all methods": {"on_each_member's_sign": {"agree": 3, "disagree": 0}, "on_each_pair's_order": {"agree": 3, "disagree": 0}}, "PBE0-D3(BJ) against ωB97M-V": {"on_each_member's_sign": {"agree": 3, "disagree": 0}, "on_each_pair's_order": {"agree": 3, "disagree": 0}, "mean_difference": 21.4, "mean_absolute_difference_as_percent_of_the_mean_size": 21.3, "mean_absolute_difference_in_changes_between_members_as_percent_of_their_mean_size": 16.9}, "r²SCAN-D4 against ωB97M-V": {"on_each_member's_sign": {"agree": 3, "disagree": 0}, "on_each_pair's_order": {"agree": 3, "disagree": 0}, "mean_difference": 67.9, "mean_absolute_difference_as_percent_of_the_mean_size": 67.6, "mean_absolute_difference_in_changes_between_members_as_percent_of_their_mean_size": 86.4}, "ωB97M(2) against ωB97M-V": {"on_each_member's_sign": {"agree": 3, "disagree": 0}, "on_each_pair's_order": {"agree": 3, "disagree": 0}, "mean_difference": 137.0, "mean_absolute_difference_as_percent_of_the_mean_size": 135.9, "mean_absolute_difference_in_changes_between_members_as_percent_of_their_mean_size": 374.0}, "CCSD(T) against ωB97M-V": {"on_each_member's_sign": {"agree": 3, "disagree": 0}, "on_each_pair's_order": {"agree": 3, "disagree": 0}, "mean_difference": 49.3, "mean_absolute_difference_as_percent_of_the_mean_size": 49.1, "mean_absolute_difference_in_changes_between_members_as_percent_of_their_mean_size": 118.6}}}, {"quantity": "the length of the bond that breaks, in Å", "methods_and_checks": ["Relaxed in PBE0-D3(BJ), in the DFT code. On 33 measured gas-phase bond lengths, PBE0-D3(BJ) is off by a mean of 0.009 Å (0.5%), and passes the marks that were set beforehand."], "members": [{"member": "CoCp(CO)2 (Z = Cp)", "PBE0-D3(BJ)": 1.723}, {"member": "Co(MeCp)(CO)2 (Z = MeCp, methylcyclopentadienyl)", "PBE0-D3(BJ)": 1.724}, {"member": "Co(acac)(CO)2 (Z = acac, acetylacetonato)", "PBE0-D3(BJ)": 1.844}]}]}